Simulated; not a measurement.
{"formula": "Ca2CrAl3", "space_group": "P6_3/mmc", "property": "relaxed structure and formation energy", "method": {"name": "r²SCAN", "program": "dft", "known_error": "On magnetic metals in our tests, it missed measured formation enthalpies by 0.08 eV per atom and volumes by 2% on average. Its competing phases and elements may have used any of our builds. Put on one zero, their energies agreed within 0.13 meV per atom in nine of ten, but about one magnetic run in fifty ended in another state."}, "notes": ["A learned potential took the relaxation's first steps, and DFT finished it. No distortion of lower symmetry was looked for, except any that an order of spins or orbitals brings, so the crystal may be unstable against one.", "The hull is built from a list of measured and predicted phases of these elements, in the same method. Most of those were relaxed by a learned potential and then loosely by DFT, which in a few left the potential's cell as it was.", "In our tests the cohesive energies of 22 transition metals missed by 0.4 eV per atom on average, and a compound carries its elements' errors in proportion.", "The states at the Fermi level are averaged over about 0.1 eV.", "Our list of phases has no other structure of this formula, so none was compared.", "r²SCAN puts the magnetic metals Cr, Fe and Co too low in energy beside many of their compounds, so one that has been made can seem unstable, most of all where that element is among its competing phases. In our tests, the formation energies of CoSb, Co₂P, Zr₂Co, HfCo₂, FeGe, FeSi and Cr₃Si lay about 0.1 to 0.2 eV per atom above measured ones, but those of Pt's alloys with Cr or Fe (CrPt₃, FePt, FePt₃ and Fe₃Pt) lay about as far below.", "r²SCAN can give a metal moments that are too large, or that the real one lacks, and can choose the wrong order."], "caution": "Some of these results are doubtful; see the notes after them.", "structure": {"cell": {"a": 5.701, "c": 9.128}, "sites": [["Ca", "4f", "1/3", "2/3", 0.0605], ["Cr", "2a", 0, 0, 0], ["Al", "6h", 0.8357, 0.6714, 0.25]], "relaxed_in": "r²SCAN", "before_relaxation": {"source": "a calculated one from the Alexandria database", "space_group": "P6_3/mmc", "cell": {"a": 5.684, "c": 9.118}, "sites": [["Ca", "4f", "1/3", "2/3", 0.0591], ["Cr", "2a", 0, 0, 0], ["Al", "6h", 0.8361, 0.6722, 0.25]]}}, "values": {"formation_energy_eV_per_atom": -0.266, "energy_above_hull_meV_per_atom": 15, "cohesive_energy_eV_per_atom": 3.34, "band_gap_eV": 0.0, "states_at_fermi_level_per_eV_per_atom": 0.42, "unenhanced_sommerfeld_coefficient_mJ_per_K2_per_mol_of_atoms": 1.0, "density_g_per_cm3": 2.75, "volume_Å3_per_atom": 21.41, "magnetic_order": "antiferromagnetic", "kind_of_order_is_decided_in_this_method": true, "net_moment_μB_per_formula_unit": 0.0, "dimensions_of_bonding": 3, "is_polar": false, "nearest_neighbours_Å": {"Cr–Al": 2.8, "Ca–Al": 3.29}, "neighbours": {"Ca": "9 Al (3 at 3.29 and 6 at 3.33 Å), 3 Cr at 3.34 Å and 4 Ca (1 at 3.46 and 3 at 3.47 Å)", "Cr": "6 Al at 2.80 Å and 6 Ca at 3.34 Å [icosahedron]", "Al": "2 Cr at 2.80 Å, 4 Al (2 at 2.81 and 2 at 2.89 Å) and 6 Ca (2 at 3.29 and 4 at 3.33 Å) [icosahedron]"}, "lowest_mixture_of_other_formulas": [{"formula": "Ca4Al5", "space_group": "P6_3/mmc", "share_of_atoms": 0.625, "formation_energy_eV_per_atom": -0.315, "structure_is_by_analogy": true}, {"formula": "Cr4Al", "space_group": "I4/m", "share_of_atoms": 0.208, "formation_energy_eV_per_atom": -0.113, "structure_is_from": "Alexandria"}, {"formula": "CaAl2", "space_group": "Fd-3m", "share_of_atoms": 0.167, "formation_energy_eV_per_atom": -0.363, "structure_is_from": "the Materials Project"}], "energy_above_that_mixture_meV_per_atom": 15}, "notes_on_the_results": {"notes": ["The formation energy is relative to fcc Ca, antiferromagnetic bcc Cr and fcc Al.", "A non-collinear magnetic order, of which none was calculated, is likely to be lower.", "In its magnetic order, a distortion strains the crystal by up to 0.6%, which is averaged out in the structure that is given."]}, "run_times": {"relaxation_and_ground_state": ["The learned potential PET-OMat, first guess at the structure, which DFT may not use (12 atoms): 7 s on 4 vCPUs (Intel Xeon).", "r²SCAN single point, 5 runs (12 atoms, spin-polarised): from 13 s (48 k-points) to 36 s (294 k-points, light settings) on 4 vCPUs (Intel Xeon), summing to 2.3 min.", "r²SCAN single point, 8 runs (spin-polarised): from 8 s (12 atoms, 245 k-points, light settings) to 29 s (24 atoms, 120 k-points, light settings) on 16 vCPUs, summing to 2.5 min.", "r²SCAN relaxation, 3 runs (spin-polarised): from 14 s (12 atoms, 245 k-points, 5 steps) to 37 s (12 atoms, 486 k-points, 4 steps) on 16 vCPUs (Intel Xeon), summing to 76 s.", "r²SCAN single point with band energies (24 atoms, 200 k-points, bands at 111 k-points, spin-polarised): 47 s on 16 vCPUs (Intel Xeon).", "Together these used 83 vCPU-minutes."]}}